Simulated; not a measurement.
{"material": "amorphous Ba₀.₈Zr₀.₂O₁.₂ on monolayer WSe₂", "family": "amorphous insulators on monolayer channels", "design": {"channel": "WSe2", "host": "Ba", "guest": "Zr", "share": 0.2, "nitrogen": 0}, "what": "band alignment of amorphous Ba₀.₈Zr₀.₂O₁.₂ and monolayer WSe₂, as the mean of 12 stacks", "method": "A stack is periodic, with one perfect trigonal prismatic sheet of 12 formula units between the two faces of a film of the insulator. The film was melted and quenched alone by the learned potential PET-MAD, with every mass set to 25 u, and four hydrogens on each face, which extra anions balance (two H₂O in an oxide). Restraints kept it within 21 Å, the anions apart, and each hydrogen on an anion near its face. That potential, with D3's dispersion, laid the sheet on the film and set the stack's height. Then r²SCAN+rVV10 relaxed its atoms for up to about eight steps at Γ, and r²SCAN at one other k-point lined up the sheet and the film's middle by the potentials at their atoms. The insulator's edges are medians over 6 cells of the glass alone, which PET-MAD quenched and r²SCAN relaxed. They are from PBE0 with 1/ε∞ of exact exchange, in one snapshot of PET-MAD's zero-point and 300 K vibrations. The sheet is cut from the 2H crystal, as r²SCAN+rVV10 relaxes that. Its edges are the free sheet's in HSE06, each moved as spin–orbit coupling moves r²SCAN's. The code is our DFT code, but for the crystal, the spin–orbit shifts and the glass's ε∞, which are VASP's. VASP is version 6.6.1, in our patched build r9 for the channel, and our patched build r10 for the permittivity. Stacks and cells of the glass are tested by their structures, with limits of our own, and those that fail are left out of the means. A stack fails if its film flew apart in the melt, if its film is polarised, if it holds a molecule of N₂, or if it partly crystallised. A cell of the glass fails for either of the last two reasons, and also counts as partly crystallised if neighbouring cations' bond-order vectors q₆ overlap by over 0.5 on average. One with a bond between two anions is also run in r²SCAN on 2×2×2 k-points, and fails unless it has a gap of at least 0.5 eV there. Any that fail several tests are counted under only one. The method's own check against measurements was made without these tests. A film counts as polarised if its ions' formal charges, such as −2 for O, add up to a dipole of over 15 e Å, or if its potential varies by over 1 eV with depth. That potential is r²SCAN's at the atoms, less the bulk glass's, averaged over each of six layers 3 Å deep, and without the part that the two surfaces share in the median of this design's films. In 2 of the 6 cells of the glass that count, the relaxation stopped with a force of over 0.1 eV/Å left. The largest is 0.20 eV/Å. PET-MAD gives forces in two ways, as the gradient of its energy and by a quicker direct prediction, which needn't agree with it. The glass alone was quenched with the gradient. The stacks, and the glasses in the method's own check against measurements, were quenched with the direct forces. The optical permittivity is from r²SCAN in VASP.", "check_against_measurements": {"summary": "This method failed its check, against 20 barriers for holes by photoemission on MoS₂ and WS₂ of one or more layers. A change of insulator was 1.31 eV off (root mean square), where 0.5 was allowed and predicting no change gives 1.28. The values were 1.0 eV off, and the worst, one each of TiO₂ and ZnO, 2.5 eV. Three changes of channel on silica were 0.95 eV off, against 0.57. Six conduction edges by internal photoemission were from 0.4 eV too low to 1.4 eV too high. These figures are from before hydrogen was tethered to the anions in the melt. The channel's gap, which the barrier for electrons subtracts, is unchecked, as are the density, the permittivity and the bonds.", "properties": {}}, "caveats": ["A stack has a gap if r²SCAN gives it over 0.3 eV at its one k-point. The others are averaged in, and the mean is unsound if they are the majority.", "By our own rule, a cell is partly crystallised if its cations' strongest Bragg peak is over half a perfect crystal's. Glassy ones have 0.15 to 0.4 of it, and some lie between.", "The hybrid's gaps of these glasses can miss those of real films by about 2 eV either way. Silica's is 9.9 eV against a measured 8.9 (Afanas'ev and Stesmans, 2000).", "The quick quench leaves defects in some films, such as molecules of water, or silicon with under four anions."], "caution": "Some of these results are doubtful; see the notes after them.", "percent_of_stacks_with_a_gap": 75.0, "channel_gap_ev": 1.763, "values": {"electron_barrier_ev": 2.892, "hole_barrier_ev": -0.139, "insulator_gap_ev": 4.516, "density_g_cm3": 5.089, "optical_permittivity": 3.545}, "standard_errors_of_sampling": {"electron_barrier_ev": 0.126, "hole_barrier_ev": 0.111, "insulator_gap_ev": 0.097, "density_g_cm3": 0.033, "optical_permittivity": 0.02}, "standard_deviation_between_stacks_ev": 0.309, "with_the_glass_edges_from": {"r2scan": {"electron_barrier_ev": 2.248, "hole_barrier_ev": -1.252}, "hse06": {"electron_barrier_ev": 2.47, "hole_barrier_ev": -0.577}, "dielectric_dependent_pbe0_at_rest": {"electron_barrier_ev": 2.884, "hole_barrier_ev": -0.004}}, "tests_of_the_structures": {"stacks": {"calculated": 16, "passed": 12, "partly_crystallised": 1, "polarised": 3}, "cells_of_the_glass": {"calculated": 6, "passed": 6}}, "estimate_for_four_sheets": {"how": "No such stack was calculated. Four free sheets' edges are placed by the potentials at their outermost sheet's atoms, in the monolayer's line-up. They are from a 6×6 k-mesh, which can widen the gap by about 0.1 eV.", "electron_barrier_ev": 3.008, "hole_barrier_ev": -0.082, "channel_gap_ev": 1.59}, "definitions": "The barrier for holes is the channel's valence edge less the insulator's, and that for electrons is the insulator's conduction edge less the channel's. By our own rule, the glass's valence edge passes over one filled level for every 20 anions, which in oxides usually puts it 0.2 to 0.7 eV under the highest, and with nitrogen can put it further. Its conduction edge passes over up to as many empty levels that are spread over fewer than ten atoms.", "notes_on_the_results": {"caveats": ["The barriers rest on the dipoles of the film's faces, which the potential and the assumed amount of hydrogen set, and the standard errors leave that out. The potential feels no long-range field, and nothing keeps a film unpolarised. So a stack's barriers are for the film's middle, between faces whose own can differ by up to 1 eV in the stacks that count. An insulator that is grown on a sheet may meet it quite differently, and its screening of the sheet's gap isn't included."]}, "run_times": ["r²SCAN and HSE06 on the channel in our DFT code, 2 runs (3 to 12 atoms): 24 to 45 s each on 16 vCPUs (AMD EPYC, Intel Xeon).", "melt and quench of the film with PET-MAD, 16 runs (122 atoms): 1,256 to 3,727 s each on 4 vCPUs (AMD EPYC).", "relaxation of the sheet on the film with PET-MAD and D3, 16 runs (158 atoms): 261 to 761 s each on 4 vCPUs (AMD EPYC, Intel Xeon).", "r²SCAN+rVV10 relaxation of the stack in our DFT code, 16 runs (158 atoms): 106 to 368 s each on 16 vCPUs (AMD EPYC, Intel Xeon).", "melt, quench and vibrations of the glass with PET-MAD, on its energy's gradient, 6 runs (88 atoms): 2,381 to 2,729 s each on 4 vCPUs (AMD EPYC).", "r²SCAN relaxation of the glass in our DFT code, 6 runs (88 atoms): 186 to 476 s each on 16 vCPUs (AMD EPYC, Intel Xeon).", "levels of the glass in our DFT code, once with HSE06 and twice with dielectric-dependent PBE0, 6 runs (88 atoms): 244 to 349 s each on 16 vCPUs (AMD EPYC)."]}